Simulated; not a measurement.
{"formula": "Ca5(PO4)3F", "space_group": "P6_3/m", "property": "relaxed structure and ground state", "method": {"name": "SCAN", "program": "VASP 6.6.1", "in_general": "The crystal is relaxed with density functional theory in VASP, a plane-wave PAW code, using SCAN, a meta-GGA functional, with spin. DFT starts from a learned potential's guess (PET-MAD or PET-OMat) where that lies near the starting structure, and from the starting structure too where the guess goes far. A few collinear magnetic orders are tried wherever a moment survives, and the relaxation keeps the starting symmetry unless such an order lowers it. All this is at 0 K, for perfectly ordered crystals, without zero-point energy, spin–orbit coupling, a Hubbard U or long-range dispersion forces. VASP gives the energies, forces and stresses, and our own optimiser moves the atoms and the cell, with the stress corrected for the finite cutoff."}, "values": {"volume_Å3_per_atom": 12.31, "density_g_per_cm3": 3.24, "formation_energy_eV_per_atom": -3.293, "band_gap_eV": 6.37, "least_direct_gap_eV": 6.42, "magnetic_order": "none"}, "structure": {"cell": {"a": 9.331, "c": 6.856}, "sites": [["Ca", "4f", "1/3", "2/3", 0.0008], ["Ca", "6h", 0.0059, 0.2478, 0.25], ["P", "6h", 0.3986, 0.3685, 0.25], ["O", "6h", 0.1578, 0.6728, 0.25], ["O", "6h", 0.5333, 0.1227, 0.25], ["O", "12i", 0.0855, 0.3411, 0.5697], ["F", "2a", 0, 0, 0.25]], "relaxed_in": "SCAN", "starting_structure": "a measured one from the Crystallography Open Database", "before_relaxation": {"space_group": "P6_3/m", "cell": {"a": 9.372, "c": 6.883}, "sites": [["Ca", "4f", "1/3", "2/3", 0.0011], ["Ca", "6h", 0.0071, 0.249, 0.25], ["P", "6h", 0.3984, 0.369, 0.25], ["O", "6h", 0.1575, 0.6731, 0.25], ["O", "6h", 0.5335, 0.1211, 0.25], ["O", "12i", 0.084, 0.3411, 0.5708], ["F", "2a", 0, 0, 0.25]]}}, "measured": ["Measured at an unlisted temperature: a = 9.372 Å and c = 6.883 Å (source paper unknown; COD 2104755). The relaxed volume is 1.3% smaller. In the measured cell, the relaxed fractional coordinates put every atom within 0.02 Å of its measured place."], "notes_on_the_results": {"notes": ["Relaxed Ca₅(PO₄)₃F: space group P6_3/m, 42 atoms in the primitive cell, 12.31 Å³ per atom, 3.24 g/cm³", "Neighbours: Ca1 has 9 O (3 at 2.39, 3 at 2.43 and 3 at 2.79 Å). Ca2 has 1 F at 2.29 Å and 6 O at 2.34 to 2.69 Å [distorted CaFO₆ pentagonal bipyramid]. P has 4 O (1 at 1.53 and 3 at 1.54 Å). O1 and O3 have 1 P at 1.53 to 1.54 Å and 3 Ca (2 at 2.34 to 2.47 and 1 at 2.69 to 2.79 Å). O2 has 1 P at 1.54 Å and 3 Ca (1 at 2.36 and 2 at 2.43 Å). F has 3 Ca at 2.29 Å. The shortest Ca–Ca distance is 3.42 Å.", "Formation energy: −3.293 eV per atom, from fcc Ca (space group Fm-3m), black P (space group Cmce; measured enthalpies start from red P or else from white P, which lies higher), O₂ molecules and F₂ molecules.", "Magnetism: no moments survive from a start with parallel spins.", "Band gap (SCAN): 6.37 eV, indirect, from a point near k = (0.16, 0.16, 0) to Γ. At their nearest, the two edges' k-points lie 0.21 Å⁻¹ apart. The least direct gap is 6.42 eV, at Γ. Here k is in the reciprocal axes of the conventional cell."]}, "run_times": {"this_calculation": ["The learned potential PET-MAD, first guess at the structure, which DFT may not use (42 atoms): 18 s on 4 vCPUs (Intel Xeon).", "VASP, SCAN single point (42 atoms, 12 k-points, spin-polarised, light settings): 17 min on 4 vCPUs (AMD EPYC).", "VASP, SCAN single point (42 atoms, 80 k-points): 5.2 min on 16 vCPUs (AMD EPYC).", "The learned potential PET-OMat, finite-difference Hessian to precondition DFT's relaxation (42 atoms): 10 s on 4 vCPUs (Intel Xeon).", "VASP, SCAN relaxation (42 atoms, 12 k-points, 5 steps): 12 min on 16 vCPUs (Intel Xeon).", "VASP, SCAN single point with band energies (42 atoms, 36 k-points, bands at 66 k-points): 21 min on 16 vCPUs (AMD EPYC).", "Together these used 11 vCPU-hours."]}}